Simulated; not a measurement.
{"series": "Core levels after adsorption of compounds of Zr on bare Cu(111)", "what_changes": "the ligands", "about": "These values are gathered from the members' own records, and the series may have further members that aren't given here. A pair of members is compared in the methods that have both. The methods disagree on it if two put it in opposite orders, each by more than any stated margin, and it's otherwise too close to tell if one is within that margin. Signs are counted likewise. A percentage is null where the mean size is within the margin. Agreement between methods doesn't show that they're right.", "quantities": [{"quantity": "Zr 3d5/2 binding energy from the Fermi level, in eV", "methods_and_checks": ["Plane-wave PAW DFT in VASP 6.6.1, as the difference of total energies with and without a core hole, corrected on a surface for the hole's periodic images. Each functional takes the same structure, which r²SCAN+rVV10 in our DFT code relaxed, mostly from a learned potential's proposal. Each element's binding energies are tied to one measured line, so the functionals' agreement on their size shows little, and it's their changes between members that test them. The runs have a frozen core, and on our test molecules r²SCAN's 2p shifts of Al, Si, P and S were on average 6 to 7% larger than all-electron PySCF's, by up to 0.6 eV, and some metals' were off by as large a share or more. A small shift whose initial- and final-state parts nearly cancel can be off by a larger one. A member with unlike atoms of an element gives the sort that its note names. Unless the quantity names an element, that atom can be of another element from one member to the next, as the one that binds comes first. Outside metals each face has its own zero, its vacuum level, so a change of binding energy between faces includes that of their potentials, and spectra wouldn't show it as it stands. Members can differ in their site and coverage, and their own records have the known errors."], "members": [{"member": "ZrCl4", "note": "3d5/2 of Zr in ZrCl4, bonded to 4 Cl, and to 5 Cu of the surface; its sort is unchecked against measurements", "r²SCAN": 180.59, "RPBE": 180.43, "PBEsol": 180.39}, {"member": "ZrBr4", "note": "3d5/2 of Zr in ZrBr4, bonded to 4 Br, and to 3 Cu of the surface; its sort is unchecked against measurements", "r²SCAN": 180.46, "RPBE": 180.29, "PBEsol": 180.27}, {"member": "ZrI4", "note": "3d5/2 of Zr in ZrI4, bonded to 4 I, and to 3 Cu of the surface; its sort is unchecked against measurements", "r²SCAN": 180.24, "RPBE": 180.07, "PBEsol": 180.07}, {"member": "Zr(NMe2)4", "note": "3d5/2 of Zr in Zr(NMe2)4, bonded to 4 N, and to Cu of the surface; its sort is unchecked against measurements", "r²SCAN": 180.4, "RPBE": 180.27, "PBEsol": 180.1}, {"member": "ZrCp(NMe2)3", "note": "3d5/2 of Zr in ZrCp(NMe2)3, bonded to 3 N and 5 C; its sort is unchecked against measurements", "r²SCAN": 180.87, "RPBE": 180.72, "PBEsol": 180.6}, {"member": "Zr(NEtMe)4", "note": "3d5/2 of Zr in Zr(NEtMe)4, bonded to 4 N, and to Cu of the surface; its sort is unchecked against measurements", "r²SCAN": 180.52, "RPBE": 180.38, "PBEsol": 180.21}], "agreement": {"margin": 0.1, "all methods": {"on_each_member's_sign": {"agree": 6, "disagree": 0}, "on_each_pair's_order": {"agree": 11, "disagree": 0, "too_close_to_tell": 4}}, "RPBE against r²SCAN": {"on_each_member's_sign": {"agree": 6, "disagree": 0}, "on_each_pair's_order": {"agree": 12, "disagree": 0, "too_close_to_tell": 3}, "mean_difference": -0.153, "mean_absolute_difference_as_percent_of_the_mean_size": 0.1, "mean_absolute_difference_in_changes_between_members_as_percent_of_their_mean_size": 7.9}, "PBEsol against r²SCAN": {"on_each_member's_sign": {"agree": 6, "disagree": 0}, "on_each_pair's_order": {"agree": 11, "disagree": 0, "too_close_to_tell": 4}, "mean_difference": -0.24, "mean_absolute_difference_as_percent_of_the_mean_size": 0.1, "mean_absolute_difference_in_changes_between_members_as_percent_of_their_mean_size": 29.1}}}, {"quantity": "shift of the named atom's line from the free molecule's, in eV", "methods_and_checks": ["Plane-wave PAW DFT in VASP 6.6.1, as the difference of total energies with and without a core hole, corrected on a surface for the hole's periodic images. Each functional takes the same structure, which r²SCAN+rVV10 in our DFT code relaxed, mostly from a learned potential's proposal. Each element's binding energies are tied to one measured line, so the functionals' agreement on their size shows little, and it's their changes between members that test them. The runs have a frozen core, and on our test molecules r²SCAN's 2p shifts of Al, Si, P and S were on average 6 to 7% larger than all-electron PySCF's, by up to 0.6 eV, and some metals' were off by as large a share or more. A small shift whose initial- and final-state parts nearly cancel can be off by a larger one. A member with unlike atoms of an element gives the sort that its note names. Unless the quantity names an element, that atom can be of another element from one member to the next, as the one that binds comes first. Outside metals each face has its own zero, its vacuum level, so a change of binding energy between faces includes that of their potentials, and spectra wouldn't show it as it stands. Members can differ in their site and coverage, and their own records have the known errors."], "members": [{"member": "ZrCl4", "note": "3d5/2 of Zr in ZrCl4, bonded to 4 Cl, and to 5 Cu of the surface; counted from free ZrCl4's Zr bonded to 4 Cl; its sort is unchecked against measurements", "r²SCAN": -3.91, "RPBE": -3.95, "PBEsol": -3.64}, {"member": "ZrBr4", "note": "3d5/2 of Zr in ZrBr4, bonded to 4 Br, and to 3 Cu of the surface; counted from free ZrBr4's Zr bonded to 4 Br; its sort is unchecked against measurements", "r²SCAN": -3.49, "RPBE": -3.49, "PBEsol": -3.21}, {"member": "ZrI4", "note": "3d5/2 of Zr in ZrI4, bonded to 4 I, and to 3 Cu of the surface; counted from free ZrI4's Zr bonded to 4 I; its sort is unchecked against measurements", "r²SCAN": -2.98, "RPBE": -3.0, "PBEsol": -2.74}, {"member": "Zr(NMe2)4", "note": "3d5/2 of Zr in Zr(NMe2)4, bonded to 4 N, and to Cu of the surface; counted from free Zr(NMe2)4's Zr bonded to 4 N; its sort is unchecked against measurements", "r²SCAN": 0.03, "RPBE": -0.15, "PBEsol": 0.09}, {"member": "ZrCp(NMe2)3", "note": "3d5/2 of Zr in ZrCp(NMe2)3, bonded to 3 N and 5 C; counted from free ZrCp(NMe2)3's Zr bonded to 3 N and 5 C; its sort is unchecked against measurements", "r²SCAN": 0.27, "RPBE": 0.08, "PBEsol": 0.33}, {"member": "Zr(NEtMe)4", "note": "3d5/2 of Zr in Zr(NEtMe)4, bonded to 4 N, and to Cu of the surface; counted from free Zr(NEtMe)4's Zr bonded to 4 N; its sort is unchecked against measurements", "r²SCAN": 0.22, "RPBE": 0.04, "PBEsol": 0.27}], "agreement": {"margin": 0.1, "all methods": {"on_each_member's_sign": {"agree": 3, "disagree": 0, "too_close_to_tell": 3}, "on_each_pair's_order": {"agree": 14, "disagree": 0, "too_close_to_tell": 1}}, "RPBE against r²SCAN": {"on_each_member's_sign": {"agree": 3, "disagree": 0, "too_close_to_tell": 3}, "on_each_pair's_order": {"agree": 14, "disagree": 0, "too_close_to_tell": 1}, "mean_difference": -0.102, "mean_absolute_difference_as_percent_of_the_mean_size": 5.6, "mean_absolute_difference_in_changes_between_members_as_percent_of_their_mean_size": 4.5}, "PBEsol against r²SCAN": {"on_each_member's_sign": {"agree": 5, "disagree": 0, "too_close_to_tell": 1}, "on_each_pair's_order": {"agree": 14, "disagree": 0, "too_close_to_tell": 1}, "mean_difference": 0.16, "mean_absolute_difference_as_percent_of_the_mean_size": 8.8, "mean_absolute_difference_in_changes_between_members_as_percent_of_their_mean_size": 5.6}}}, {"quantity": "shift from the substrate's own line, of a surface atom that the species has changed, in eV", "methods_and_checks": ["Plane-wave PAW DFT in VASP 6.6.1, as the difference of total energies with and without a core hole, corrected on a surface for the hole's periodic images. Each functional takes the same structure, which r²SCAN+rVV10 in our DFT code relaxed, mostly from a learned potential's proposal. Each element's binding energies are tied to one measured line, so the functionals' agreement on their size shows little, and it's their changes between members that test them. The runs have a frozen core, and on our test molecules r²SCAN's 2p shifts of Al, Si, P and S were on average 6 to 7% larger than all-electron PySCF's, by up to 0.6 eV, and some metals' were off by as large a share or more. A small shift whose initial- and final-state parts nearly cancel can be off by a larger one. A member with unlike atoms of an element gives the sort that its note names. Unless the quantity names an element, that atom can be of another element from one member to the next, as the one that binds comes first. Outside metals each face has its own zero, its vacuum level, so a change of binding energy between faces includes that of their potentials, and spectra wouldn't show it as it stands. Members can differ in their site and coverage, and their own records have the known errors."], "members": [{"member": "ZrCl4", "note": "2p3/2 of surface Cu bonded to 9 Cu, and to Zr of the species; its sort is unchecked against measurements", "r²SCAN": 0.55, "RPBE": 0.52, "PBEsol": 0.51}, {"member": "ZrBr4", "note": "2p3/2 of surface Cu bonded to 9 Cu, and to Zr of the species; its sort is unchecked against measurements", "r²SCAN": 0.54, "RPBE": 0.51, "PBEsol": 0.51}, {"member": "ZrI4", "note": "2p3/2 of surface Cu bonded to 9 Cu, and to Zr of the species; its sort is unchecked against measurements", "r²SCAN": 0.52, "RPBE": 0.5, "PBEsol": 0.5}, {"member": "Zr(NMe2)4", "note": "2p3/2 of surface Cu bonded to 9 Cu, and to N of the species; its sort is unchecked against measurements", "r²SCAN": -0.21, "RPBE": -0.21, "PBEsol": -0.21}, {"member": "ZrCp(NMe2)3", "note": "2p3/2 of surface Cu bonded to 9 Cu, and to N of the species; its sort is unchecked against measurements", "r²SCAN": -0.22, "RPBE": -0.23, "PBEsol": -0.23}, {"member": "Zr(NEtMe)4", "note": "2p3/2 of surface Cu bonded to 9 Cu, and to N of the species; its sort is unchecked against measurements", "r²SCAN": -0.24, "RPBE": -0.25, "PBEsol": -0.25}], "agreement": {"margin": 0.1, "all methods": {"on_each_member's_sign": {"agree": 6, "disagree": 0}, "on_each_pair's_order": {"agree": 9, "disagree": 0, "too_close_to_tell": 6}}, "RPBE against r²SCAN": {"on_each_member's_sign": {"agree": 6, "disagree": 0}, "on_each_pair's_order": {"agree": 9, "disagree": 0, "too_close_to_tell": 6}, "mean_difference": -0.0167, "mean_absolute_difference_as_percent_of_the_mean_size": 4.4, "mean_absolute_difference_in_changes_between_members_as_percent_of_their_mean_size": 3.2}, "PBEsol against r²SCAN": {"on_each_member's_sign": {"agree": 6, "disagree": 0}, "on_each_pair's_order": {"agree": 9, "disagree": 0, "too_close_to_tell": 6}, "mean_difference": -0.0183, "mean_absolute_difference_as_percent_of_the_mean_size": 4.8, "mean_absolute_difference_in_changes_between_members_as_percent_of_their_mean_size": 3.9}}}, {"quantity": "N 1s binding energy from the Fermi level, in eV", "methods_and_checks": ["Plane-wave PAW DFT in VASP 6.6.1, as the difference of total energies with and without a core hole, corrected on a surface for the hole's periodic images. Each functional takes the same structure, which r²SCAN+rVV10 in our DFT code relaxed, mostly from a learned potential's proposal. Each element's binding energies are tied to one measured line, so the functionals' agreement on their size shows little, and it's their changes between members that test them. The runs have a frozen core, and on our test molecules r²SCAN's 2p shifts of Al, Si, P and S were on average 6 to 7% larger than all-electron PySCF's, by up to 0.6 eV, and some metals' were off by as large a share or more. A small shift whose initial- and final-state parts nearly cancel can be off by a larger one. A member with unlike atoms of an element gives the sort that its note names. Unless the quantity names an element, that atom can be of another element from one member to the next, as the one that binds comes first. Outside metals each face has its own zero, its vacuum level, so a change of binding energy between faces includes that of their potentials, and spectra wouldn't show it as it stands. Members can differ in their site and coverage, and their own records have the known errors."], "members": [{"member": "Zr(NMe2)4", "note": "1s of N in Zr(NMe2)4, bonded to 2 C and Zr, and to Cu of the surface; its sort is unchecked against measurements", "r²SCAN": 398.2, "RPBE": 398.25, "PBEsol": 398.35}, {"member": "ZrCp(NMe2)3", "note": "1s of N in ZrCp(NMe2)3, bonded to 2 C and Zr, and to Cu of the surface; its sort is unchecked against measurements", "r²SCAN": 398.44, "RPBE": 398.47, "PBEsol": 398.58}, {"member": "Zr(NEtMe)4", "note": "1s of N in Zr(NEtMe)4, bonded to 2 C and Zr, and to Cu of the surface; its sort is unchecked against measurements", "r²SCAN": 398.05, "RPBE": 398.1, "PBEsol": 398.2}], "agreement": {"margin": 0.1, "all methods": {"on_each_member's_sign": {"agree": 3, "disagree": 0}, "on_each_pair's_order": {"agree": 3, "disagree": 0}}, "RPBE against r²SCAN": {"on_each_member's_sign": {"agree": 3, "disagree": 0}, "on_each_pair's_order": {"agree": 3, "disagree": 0}, "mean_difference": 0.0433, "mean_absolute_difference_as_percent_of_the_mean_size": 0.0, "mean_absolute_difference_in_changes_between_members_as_percent_of_their_mean_size": 5.1}, "PBEsol against r²SCAN": {"on_each_member's_sign": {"agree": 3, "disagree": 0}, "on_each_pair's_order": {"agree": 3, "disagree": 0}, "mean_difference": 0.147, "mean_absolute_difference_as_percent_of_the_mean_size": 0.0, "mean_absolute_difference_in_changes_between_members_as_percent_of_their_mean_size": 2.6}}}, {"quantity": "C 1s binding energy from the Fermi level, in eV", "methods_and_checks": ["Plane-wave PAW DFT in VASP 6.6.1, as the difference of total energies with and without a core hole, corrected on a surface for the hole's periodic images. Each functional takes the same structure, which r²SCAN+rVV10 in our DFT code relaxed, mostly from a learned potential's proposal. Each element's binding energies are tied to one measured line, so the functionals' agreement on their size shows little, and it's their changes between members that test them. The runs have a frozen core, and on our test molecules r²SCAN's 2p shifts of Al, Si, P and S were on average 6 to 7% larger than all-electron PySCF's, by up to 0.6 eV, and some metals' were off by as large a share or more. A small shift whose initial- and final-state parts nearly cancel can be off by a larger one. A member with unlike atoms of an element gives the sort that its note names. Unless the quantity names an element, that atom can be of another element from one member to the next, as the one that binds comes first. Outside metals each face has its own zero, its vacuum level, so a change of binding energy between faces includes that of their potentials, and spectra wouldn't show it as it stands. Members can differ in their site and coverage, and their own records have the known errors."], "members": [{"member": "Zr(NMe2)4", "note": "1s of C in Zr(NMe2)4, bonded to 3 H and N; its sort is unchecked against measurements", "r²SCAN": 285.56, "RPBE": 285.55, "PBEsol": 285.46}, {"member": "ZrCp(NMe2)3", "note": "1s of C in ZrCp(NMe2)3, bonded to 3 H and N; its sort is unchecked against measurements", "r²SCAN": 285.53, "RPBE": 285.49, "PBEsol": 285.42}, {"member": "Zr(NEtMe)4", "note": "1s of C in Zr(NEtMe)4, bonded to 2 H, N and C; its sort is unchecked against measurements", "r²SCAN": 285.58, "RPBE": 285.59, "PBEsol": 285.53}], "agreement": {"margin": 0.1, "all methods": {"on_each_member's_sign": {"agree": 3, "disagree": 0}, "on_each_pair's_order": {"agree": 0, "disagree": 0, "too_close_to_tell": 3}}, "RPBE against r²SCAN": {"on_each_member's_sign": {"agree": 3, "disagree": 0}, "on_each_pair's_order": {"agree": 0, "disagree": 0, "too_close_to_tell": 3}, "mean_difference": -0.0133, "mean_absolute_difference_as_percent_of_the_mean_size": 0.0, "mean_absolute_difference_in_changes_between_members_as_percent_of_their_mean_size": null}, "PBEsol against r²SCAN": {"on_each_member's_sign": {"agree": 3, "disagree": 0}, "on_each_pair's_order": {"agree": 0, "disagree": 0, "too_close_to_tell": 3}, "mean_difference": -0.0867, "mean_absolute_difference_as_percent_of_the_mean_size": 0.0, "mean_absolute_difference_in_changes_between_members_as_percent_of_their_mean_size": null}}}]}